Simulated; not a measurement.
{"formula": "Ga4As3N", "space_group": "P-43m", "property": "orbital make-up of the electronic states", "method": {"name": "r²SCAN, with Löwdin's projections of the states", "program": "our DFT code", "known_error": "In our tests on 61 crystals, our DFT code and VASP agreed within 0.05 eV on a centre and 1 point on a share nine times in ten, but another choice of orbitals often changes a share by 10 to 60% of itself, and typically moves a centre by 0.1 eV, or by 0.3 for an early metal's d and 0.7 for a metal's p."}, "notes": ["Our DFT code projects the states on free atoms' orbitals, made orthogonal by Löwdin's method, and our own script averages over energy, so counts and shares are approximate.", "A shell's centre is the mean energy of the middle 80% of its filled states, over all its element's atoms, and its marks are the means around their 10% and 90% points. Its count includes its share of the bonds, so a formally empty shell has one too.", "Energies are from the Fermi level, and states are counted down to −12 eV, or −17 for Ga 4s and As 4s. A shell may have gaps between its marks, so its centre is a mean and needn't be a level. Weight in a distant band can pull a mark far out, and the centre too.", "Densities of states are of both spins, and are converged to about 5%, except beside narrow peaks and in dips. Those at the Fermi level are averaged over about 0.1 eV, so beside a steep edge they take in its tail.", "The rest of the states lies in shells that aren't named, such as most elements' outer s, or in no orbital, as between the atoms."], "caution": "Some of these results are doubtful; see the notes after them.", "values": {"filled_shells": {"Ga 4s": {"electrons_per_atom": 1.0, "centre_eV": -7.15, "lower_mark_eV": -12.6, "upper_mark_eV": -3.6}, "Ga 4p": {"electrons_per_atom": 1.5, "centre_eV": -4.2, "lower_mark_eV": -11.0, "upper_mark_eV": -1.0}, "As 4s": {"electrons_per_atom": 1.4, "centre_eV": -10.92, "lower_mark_eV": -12.8, "upper_mark_eV": -5.9}, "As 4p": {"electrons_per_atom": 3.6, "centre_eV": -2.93, "lower_mark_eV": -6.6, "upper_mark_eV": -0.6}, "N 2p": {"electrons_per_atom": 4.1, "centre_eV": -4.18, "lower_mark_eV": -6.8, "upper_mark_eV": -2.4}}, "states_at_the_fermi_level_per_eV_per_atom": 0.048, "mean_states_per_eV_per_atom_in_ranges_from_the_fermi_level": {"−1.5 to 0 eV": 0.35, "−0.3 to 0 eV": 0.19, "0 to 0.3 eV": 0.017, "0 to 1.5 eV": 0.063}, "shares_at_the_fermi_level_percent": {"As 4p": 65, "Ga 4p": 15, "N 2p": 10, "Ga 4s": 6, "the rest": 5}, "states_at_the_fermi_level_per_eV_per_atom_of_its_element": {"Ga 4s": 0.006, "Ga 4p": 0.014, "As 4s": 0.0, "As 4p": 0.084, "N 2p": 0.037}}, "structure": {"cell": {"a": 5.374}, "sites": [["Ga", "4e", 0.2226, 0.2226, 0.2226], ["As", "3c", 0, 0.5, 0.5], ["N", "1a", 0, 0, 0]], "relaxed_in": "r²SCAN", "starting_structure": "an ordered model of a disordered alloy, made by putting other elements into a structure from the Materials Project or the Crystallography Open Database and relaxing it with the learned potential PET-OMat"}, "ground_state": {"method": "r²SCAN", "program": "our DFT code", "energy_above_hull_meV_per_atom": 221, "magnetic_order": "none"}, "notes_on_the_results": {"notes": ["What a shell has below the lowest energy that is counted, as in the 2s bands of N, O and F, is left out, so its count can be short. That limit may run through a band here, so the marks and centres of Ga 4p may depend on it.", "Within 1.5 eV of the Fermi level the density of states, per eV and atom and averaged over about 0.1 eV, is highest (0.59) at −0.40 eV. It stays above half of that from −1.58 to −0.23 eV. Within 1.5 eV of the Fermi level it is lowest (0.014) at +0.20 eV.", "The remaining notes are on the crystal's structure and ground state.", "The ground state's bands, in r²SCAN, touch or overlap only slightly, and that functional can close a real gap."]}, "run_times": {"this_property": ["Our DFT code, r²SCAN single point with density of states (8 atoms, 7×7×7 k-mesh, 12×12×12 k-mesh for the density of states): 22 s on 4 vCPUs (AMD EPYC)."]}}